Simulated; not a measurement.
{"formula": "Ba2ZnP2", "space_group": "Ibam", "property": "relaxed structure and formation energy", "method": {"name": "r²SCAN+rVV10", "program": "dft", "known_error": "On compounds with a large volume per atom in our tests, it missed measured formation enthalpies by 0.06 eV per atom and volumes by 1.7% on average. Its competing phases and elements may have used one too. Put on one zero, their energies agreed within 0.13 meV per atom in nine of ten, but about one magnetic run in fifty ended in another state."}, "notes": ["A learned potential took the relaxation's first steps, and DFT finished it. No distortion of lower symmetry was looked for, except any that an order of spins or orbitals brings, so the crystal may be unstable against one.", "The hull is built from a list of measured and predicted phases of these elements, in the same method. Most of those were relaxed by a learned potential and then loosely by DFT, which in a few left the potential's cell as it was.", "The formation energy is relative to bcc Ba, hcp Zn and black P (measured enthalpies usually start from red P or else from white P, which lies higher)."], "caution": "Some of these results are doubtful; see the notes after them.", "structure": {"cell": {"a": 6.747, "b": 13.142, "c": 6.366}, "sites": [["Ba", "8j", 0.1922, 0.36, 0], ["Zn", "4a", 0, 0, 0.25], ["P", "8j", 0.1978, 0.1052, 0]], "relaxed_in": "r²SCAN+rVV10", "before_relaxation": {"source": "a calculated one, made by putting other elements into a structure from the Materials Project or the Crystallography Open Database and relaxing it with the learned potential PET-OMat", "space_group": "Ibam", "cell": {"a": 6.813, "b": 13.308, "c": 6.435}, "sites": [["Ba", "8j", 0.1937, 0.36, 0], ["Zn", "4a", 0, 0, 0.25], ["P", "8j", 0.1983, 0.1053, 0]]}}, "values": {"formation_energy_eV_per_atom": -1.114, "energy_above_hull_meV_per_atom": 0, "cohesive_energy_eV_per_atom": 3.76, "band_gap_eV": 0.84, "gap_is_direct": false, "least_direct_gap_eV": 1.0, "density_g_per_cm3": 4.73, "volume_Å3_per_atom": 28.22, "magnetic_order": "none", "dimensions_of_bonding": 3, "is_polar": false, "nearest_neighbours_Å": {"Zn–P": 2.5, "Ba–Zn": 3.2}, "neighbours": {"Ba": "2 Zn at 3.20 Å, 6 P at 3.30 to 3.44 Å and 2 Ba at 4.11 Å [BaP₆ octahedron, angles 69 to 102°]", "Zn": "4 P at 2.50 Å, 2 Zn at 3.18 Å and 4 Ba at 3.20 Å [ZnP₄ tetrahedron, angles 101 to 115°]", "P": "2 Zn at 2.50 Å (79° apart) and 6 Ba at 3.30 to 3.44 Å"}, "lowest_mixture_of_other_formulas": [{"formula": "Ba5P4", "space_group": "Cmce", "share_of_atoms": 0.586, "formation_energy_eV_per_atom": -1.291, "structure_is_from": "the Materials Project"}, {"formula": "BaZn2P2", "space_group": "Pnma", "share_of_atoms": 0.349, "formation_energy_eV_per_atom": -0.853, "structure_is_by_analogy": true}, {"formula": "BaZn13", "space_group": "Fm-3c", "share_of_atoms": 0.065, "formation_energy_eV_per_atom": -0.219, "structure_is_from": "the Materials Project"}], "energy_above_that_mixture_meV_per_atom": -46}, "notes_on_the_results": {"notes": ["Through its 6 P, Ba shares faces with 2 Zn, edges with 12 Ba, and corners with 6 Ba (Ba–P–Ba 149 to 168°) and 6 Zn. Through its 4 P, Zn shares faces with 4 Ba, edges with 2 Zn, and corners with 12 Ba.", "Learned potentials relaxed some other structures of this formula and put them higher, and DFT didn't calculate them. The nearest is in space group P3m1, and is estimated to lie about 200 meV per atom higher.", "The relaxed crystal is itself among the listed phases, one built by analogy with a form of Ba₂ZnAs₂.", "No moments survive from a start with parallel spins.", "The band gap is indirect, from a point near k = (0.48, 0, 0) to the zone-boundary point k = (0, 1, 0). The least direct gap lies at the zone-boundary point k = (0, 1, 0). Here k is in the reciprocal axes of the conventional cell.", "At its size, the gap in r²SCAN+rVV10 is typically 20 to 40% too narrow, by our tests, and can be under half the real one."]}, "run_times": {"relaxation_and_ground_state": ["r²SCAN+rVV10 single point, 2 runs (10 atoms): 11 s (128 k-points) and 12 s (32 k-points, spin-polarised) on 4 vCPUs (AMD EPYC).", "r²SCAN+rVV10 relaxation (10 atoms, 75 k-points, 4 steps): 9 s on 16 vCPUs (AMD EPYC).", "r²SCAN+rVV10 single point with band energies (10 atoms, 75 k-points, bands at 95 k-points): 11 s on 16 vCPUs (AMD EPYC).", "r²SCAN+rVV10 single point with band energies (10 atoms, 75 k-points, bands at 11 k-points): 8 s on 4 vCPUs (AMD EPYC).", "Together these used 7.4 vCPU-minutes."]}}